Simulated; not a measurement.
{"case": "Y in place of Co at the interface of CoSi₂(001) on Si(001), sevenfold", "method": "The results below are calculated by density functional theory, and not measured. Each follows the name of its functional. The learned potential PET-MAD relaxed 121 starting structures. From its lowest, undistorted sites and displacements of the best, r²SCAN in our DFT code (PAW, 500 eV, Gaussian smearing of 0.1 eV) relaxed 15 to 0.02 eV/Å on a shifted 3×3 k-mesh, and gave the listed sites' values on 6×6. The slab has a dipole correction. Its two ends are held, at the distance that PET-MAD's relaxation or else the clean cell gave, unless r²SCAN's stress across it was over 0.3 GPa and so reset that. HSE06, also in our DFT code, ran on the whole cell at r²SCAN's structures. Its value is its difference from r²SCAN on 4×4, added to r²SCAN's. Taking that on 3×3 instead moves the energies and shifts that are given by up to 0.06 eV. For 3 of HSE06's sites our DFT code warned that a state with a gap or unpaired electrons might lie lower, which wasn't pursued. Band edges are the bulk crystal's in the same functional, placed in the cell by the potential at its atoms. For the lower density, only each region's lowest site, and any undistorted rival of a distorted one, were relaxed again by r²SCAN in a wider cell, with spin where they had it and values on 3×3. The meshes leave a change of under about 0.03 eV between the densities unresolved. A site has spin only where a moment is given. Nothing has spin–orbit coupling.", "check_against_measurements": "This method failed its check against measurements: r²SCAN missed 14 segregation and partition energies at silicides and germanides by 0.46 eV (root mean square), against 0.28 eV for guessing zero, though nearly all of those rest on one study each and about half weren't at equilibrium. Its shifts at the lowest site missed 22 measured changes in the effective barrier, mostly at unknown densities of dopant, by 0.26 eV, against 0.29 eV for guessing no change, and had the right sign for only 11 of the 15 that were 0.1 eV or more. No measurement tested the segregation energy from the semiconductor's interior, which site is lowest, the barriers themselves, or any value in HSE06 or at the lower density.", "numerical_checks": "In 24 cases at contacts, r²SCAN single points in VASP came within 0.08 eV of our DFT code's for one segregation energy each and any shift, and a finer k-mesh moved those by up to 0.04 eV. A longer search found no lower site for that energy but for a form of Se in Si that only a dense sheet can take. A slab thinner by a fifth moved four dopants' energies at one contact by up to 0.07 eV from the semiconductor's interior and 0.13 eV from the metal's.", "limits": "This is one ordered interface at 0 K, with one dopant atom in each cell. It has no steps, dislocations, vacancies, clusters or second phases, which can dominate a real sample, and nothing tests whether so much of the dopant would dissolve.", "interface": "Calculated figures here are r²SCAN's, unless another method is named. CoSi₂ (fluorite type, space group Fm-3m, with a = 5.32 Å before straining) is laid with its (001) face on Si(001), and its [1 0 0] direction along the semiconductor's [1 0 0]. The semiconductor has r²SCAN's own lattice, and the contact is strained to fit it, by +2.4% both along that direction and across it. That leaves it under a mean tension of 3.8 GPa, which a relaxed film lacks. That stress lowers a dopant's energy inside the contact by about 0.12 eV for each 5 Å³ that it adds, and does the opposite for one that shrinks the crystal. The Si ends in a plane of 4 Si, with 2 bonds between those atoms. The next plane has 4 Co, and the one over it 8 Si. The bonds from the semiconductor to the contact, up to 1.2 times the sum of the covalent radii, are 12 Si–Co of 2.31 to 2.33 Å and 4 Si–Si of 2.48 Å. Each Co atom at the interface has seven Si neighbours. The slab has 30 Å of the semiconductor under 14 Å of the contact. The contact's far face is held on the strained crystal's sites, and is bare. Hydrogen closes every bond of the semiconductor's far face. The learned potential PET-MAD searched over where each crystal ends and how the two lie, with single atoms of Co and Si added or removed, and r²SCAN relaxed 10 of its lowest structures. This one was picked for its whole plane of sevenfold Co, and lay about 0.1 J/m² over the lowest. Short anneals with that potential then found no lower arrangement of the same atoms. The search may have missed a lower structure, and kept only abrupt ones, so any mixing or further reaction of the two crystals is left out. The structure wasn't compared with a measured one.", "definitions": "The segregation energy is that of the cell with Y on the lowest site found at the interface, less that with it on the lowest found in one side's interior, both in place of Co. It is negative where the dopant prefers the interface, which reaches from about 3.8 Å under the boundary to 3.8 Å over it. The boundary is the height at which Si, below, meets CoSi₂. The energies in sites count from that lowest site at the interface. Every cell is neutral and has one dopant, so in an interior too the dopants form a sheet. Its carriers can pass to the other side, 1 to 2 nm away, so that reference isn't a bulk crystal's at a set Fermi level. The shift is the doped cell's barrier for electrons less the clean cell's, from the electrostatic potential at the deep atoms of each side, so that it includes any band bending in the first 1 to 2 nm. The barrier for holes changes by as much the other way. A barrier lies between the Fermi level and a band edge of bulk Si, and is negative where the Fermi level is in that band. Y was also tried in place of Si or as an interstitial, with DFT only where the potential put that near the lowest. Sites that replace different atoms are compared at the chemical potentials that the crystals Si and CoSi₂ set.", "warnings": ["In r²SCAN the fit leaves CoSi₂ under a mean tension of 3.8 GPa, which can move a misfitting dopant's energy there by tenths of an eV from a relaxed film's.", "Some of these results are doubtful; see the notes after them."], "dopant_density_in_1e14_per_cm2": 1.69, "segregation_energy_eV": {"from the interior of CoSi₂": {"r2SCAN": -4.44, "HSE06": -4.42}}, "electron_barrier_shift_eV": {"r2SCAN": -0.35, "HSE06": -0.42}, "lowest_site_at_the_interface": {"relaxed_in": "r2SCAN", "place": "the interface", "sort": "in place of Co", "height_over_the_boundary_A": -0.4, "neighbours": "12 Si at 2.72 to 3.38 Å and 4 Co at 2.89 to 3.36 Å", "replaces_atom": 101, "moved_off_that_site_A": 2.9}, "barriers_eV": {"r2SCAN": {"clean": {"for electrons": 0.49, "for holes": 0.28}, "doped": {"for electrons": 0.14, "for holes": 0.63}}, "HSE06": {"clean": {"for electrons": 0.68, "for holes": 0.47}, "doped": {"for electrons": 0.26, "for holes": 0.89}}}, "at_a_lower_density_in_r2SCAN": {"dopant_density_in_1e14_per_cm2": 0.84, "segregation_energy_eV": {"from the interior of CoSi₂": -4.72}, "electron_barrier_shift_eV": -0.19, "neighbours_at_the_interface": "12 Si at 2.85 to 3.36 Å and 4 Co at 2.88 to 3.33 Å"}, "over_all_sorts_of_site_in_r2SCAN": {"lowest_sort": {"at the interface": "as an interstitial", "inside Si": "as an interstitial", "inside CoSi₂": "in place of Si"}, "segregation_energy_eV": {"from the interior of Si": -5.09, "from the interior of CoSi₂": -4.23}, "electron_barrier_shift_eV": -0.3}, "sites": [{"relaxed_in": "r2SCAN", "place": "the interior of Si", "sort": "as an interstitial", "height_over_the_boundary_A": -16.8, "neighbours": "10 Si at 2.58 to 2.89 Å", "counts_as_the_interface": false, "energy_eV": {"r2SCAN": 4.89}, "raises_the_upper_ends_levels_against_the_lowers_by_eV": {"r2SCAN": 0.4}}, {"relaxed_in": "r2SCAN", "place": "the interface", "sort": "as an interstitial", "height_over_the_boundary_A": -0.4, "neighbours": "12 Si at 2.73 to 3.33 Å and 5 Co at 2.91 to 3.44 Å", "counts_as_the_interface": true, "energy_eV": {"r2SCAN": -0.19, "HSE06": -0.15}, "electron_barrier_shift_eV": {"r2SCAN": -0.3, "HSE06": -0.34}}, {"relaxed_in": "r2SCAN", "place": "the interface", "sort": "in place of Co", "height_over_the_boundary_A": -0.4, "neighbours": "12 Si at 2.72 to 3.38 Å and 4 Co at 2.89 to 3.36 Å", "replaces_atom": 101, "moved_off_that_site_A": 2.9, "counts_as_the_interface": true, "energy_eV": {"r2SCAN": 0.0, "HSE06": 0.0}, "electron_barrier_shift_eV": {"r2SCAN": -0.35, "HSE06": -0.42}}, {"relaxed_in": "r2SCAN", "place": "the first atomic layer of CoSi₂", "sort": "in place of Co", "height_over_the_boundary_A": 0.1, "neighbours": "8 Si at 2.63 to 3.29 Å and 1 Co at 2.90 Å", "replaces_atom": 101, "moved_off_that_site_A": 1.3, "largest_move_of_another_atom_A": 0.8, "counts_as_the_interface": true, "energy_eV": {"r2SCAN": 1.64}, "electron_barrier_shift_eV": {"r2SCAN": -0.31}}, {"relaxed_in": "r2SCAN", "place": "the interior of CoSi₂", "sort": "in place of Co", "height_over_the_boundary_A": 8.7, "neighbours": "8 Si at 2.63 to 2.87 Å and 5 Co at 3.38 to 3.54 Å", "replaces_atom": 131, "moved_off_that_site_A": 0.5, "largest_move_of_another_atom_A": 0.7, "counts_as_the_interface": false, "energy_eV": {"r2SCAN": 4.44, "HSE06": 4.42}}, {"relaxed_in": "r2SCAN", "place": "the interior of CoSi₂", "sort": "in place of Si", "height_over_the_boundary_A": 9.6, "neighbours": "4 Co at 2.52 to 2.53 Å and 6 Si at 2.79 to 2.85 Å", "replaces_atom": 142, "counts_as_the_interface": false, "energy_eV": {"r2SCAN": 4.04}}], "change_in_an_electrons_potential_energy": {"about": "In r²SCAN, with the dopant on that lowest site: the median over the other atoms in slices of 4 Å, against the deep atoms of Si.", "height_over_the_boundary_A": [-30, -26, -22, -18, -14, -10, -6, -2, 2, 6, 10, 14], "eV": [0.0, 0.0, 0.0, 0.0, 0.0, 0.0, -0.01, 0.02, 0.13, 0.32, 0.35, 0.35]}, "structures": {"about": "Cartesian positions in Å, both relaxed in r²SCAN. The doped one has the lowest site at the interface, and began from PET-MAD's relaxed structure. Atoms count from 1.", "cell": [[7.6993, 0.0, 0.0], [0.0, 7.6993, 0.0], [0.0, 0.0, 59.48]], "boundary_z": 38.18, "held_atoms": [1, 2, 9, 10, 17, 18, 25, 26, 33, 34, 35, 36, 37, 38, 39, 40, 146, 147, 148, 154, 155, 156, 162, 163, 164, 170, 171, 172], "clean": ["Si 1.599 5.771 7.873", "Si 1.946 7.696 9.159", "Si 3.868 3.846 10.517", "Si 3.832 5.771 11.877", "Si 5.757 1.921 13.237", "Si 5.760 3.846 14.598", "Si 7.685 7.695 15.959", "Si 7.686 1.921 17.321", "Si 1.598 1.921 7.873", "Si 1.947 3.846 9.159", "Si 3.867 7.696 10.517", "Si 3.832 1.921 11.877", "Si 5.757 5.771 13.238", "Si 5.760 7.696 14.598", "Si 7.686 3.845 15.959", "Si 7.686 5.770 17.320", "Si 5.449 5.771 7.873", "Si 5.796 7.695 9.159", "Si 0.018 3.846 10.518", "Si 7.681 5.771 11.877", "Si 1.907 1.921 13.237", "Si 1.911 3.846 14.598", "Si 3.836 7.695 15.959", "Si 3.837 1.921 17.321", "Si 5.449 1.921 7.873", "Si 5.797 3.846 9.158", "Si 0.018 7.695 10.518", "Si 7.681 1.921 11.877", "Si 1.907 5.771 13.238", "Si 1.911 7.696 14.598", "Si 3.836 3.845 15.959", "Si 3.837 5.770 17.320", "H 0.125 5.770 7.671", "H 2.165 5.771 6.500", "H 2.165 1.922 6.500", "H 0.125 1.922 7.671", "H 3.975 5.770 7.671", "H 6.015 5.771 6.500", "H 3.975 1.921 7.671", "H 6.015 1.921 6.500", "Si 1.912 5.770 18.681", "Si 1.913 7.694 20.043", "Si 3.838 3.846 21.404", "Si 3.840 5.770 22.767", "Si 5.765 1.920 24.123", "Si 5.766 3.842 25.487", "Si 7.691 7.698 26.848", "Si 7.692 1.920 28.217", "Si 1.918 5.770 29.559", "Si 1.920 7.683 30.931", "Si 3.845 3.857 32.292", "Si 1.912 1.920 18.682", "Si 1.913 3.846 20.042", "Si 3.838 7.694 21.404", "Si 3.840 1.920 22.763", "Si 5.765 5.770 24.129", "Si 5.766 7.697 25.487", "Si 7.691 3.841 26.848", "Si 7.692 5.770 28.201", "Si 1.918 1.920 29.581", "Si 1.920 3.857 30.931", "Si 3.845 7.683 32.292", "Si 5.762 5.770 18.681", "Si 5.763 7.694 20.043", "Si 7.688 3.846 21.404", "Si 7.689 5.770 22.767", "Si 1.915 1.920 24.123", "Si 1.916 3.842 25.487", "Si 3.841 7.699 26.848", "Si 3.843 1.920 28.217", "Si 5.768 5.770 29.559", "Si 5.769 7.682 30.931", "Si 7.694 3.857 32.292", "Si 5.762 1.921 18.682", "Si 5.763 3.846 20.043", "Si 7.688 7.694 21.404", "Si 7.689 1.920 22.763", "Si 1.915 5.770 24.128", "Si 1.916 7.697 25.487", "Si 3.842 3.841 26.848", "Si 3.843 5.770 28.201", "Si 5.768 1.920 29.581", "Si 5.769 3.857 30.931", "Si 7.694 7.683 32.292", "Si 3.846 5.770 33.680", "Si 5.771 1.920 34.978", "Si 5.773 3.821 36.381", "Si 7.698 0.709 37.637", "Si 3.846 1.920 33.625", "Si 5.771 5.770 35.058", "Si 5.773 0.019 36.381", "Si 7.698 3.131 37.637", "Si 7.696 5.770 33.680", "Si 1.921 1.920 34.978", "Si 1.923 3.821 36.381", "Si 3.848 0.709 37.637", "Si 7.696 1.920 33.625", "Si 1.921 5.770 35.058", "Si 1.923 0.019 36.381", "Si 3.848 3.131 37.637", "Co 5.773 3.785 38.724", "Si 7.698 3.821 40.020", "Si 5.776 5.769 39.961", "Co 3.849 1.920 41.366", "Si 5.774 1.919 42.620", "Si 3.850 3.871 42.597", "Co 1.926 7.679 43.889", "Co 5.773 0.054 38.724", "Si 7.698 0.018 40.020", "Si 5.774 1.920 40.096", "Co 3.851 5.769 41.255", "Si 5.775 5.769 42.556", "Si 3.850 7.667 42.597", "Co 1.926 3.858 43.888", "Co 1.924 3.786 38.724", "Si 3.849 3.821 40.020", "Si 1.926 5.769 39.961", "Co 7.699 1.919 41.366", "Si 1.925 1.919 42.620", "Si 7.700 3.871 42.597", "Co 5.775 7.679 43.889", "Co 1.924 0.054 38.724", "Si 3.849 0.018 40.020", "Si 1.925 1.920 40.096", "Co 7.700 5.769 41.256", "Si 1.926 5.769 42.556", "Si 7.700 7.667 42.597", "Co 5.775 3.858 43.888", "Si 3.850 -0.003 45.192", "Si 1.925 1.919 45.200", "Co 7.700 5.769 46.493", "Si 3.850 3.841 45.192", "Si 1.925 5.769 45.202", "Co 7.700 1.919 46.500", "Si 7.700 -0.003 45.192", "Si 5.775 1.919 45.200", "Co 3.850 5.769 46.493", "Si 7.700 3.841 45.192", "Si 5.775 5.769 45.202", "Co 3.850 1.919 46.500", "Si 1.925 5.768 47.794", "Si 7.699 7.688 47.800", "Co 5.775 3.844 49.102", "Si 7.699 3.842 50.396", "Si 5.774 5.768 50.394", "Co 3.849 1.918 51.686", "Si 5.774 1.919 52.980", "Si 3.849 3.843 52.980", "Si 1.925 1.919 47.794", "Si 7.699 3.849 47.800", "Co 5.775 7.693 49.102", "Si 7.699 7.694 50.396", "Si 5.774 1.919 50.393", "Co 3.849 5.768 51.686", "Si 5.774 5.768 52.980", "Si 3.849 7.693 52.980", "Si 5.775 5.768 47.794", "Si 3.850 7.688 47.800", "Co 1.925 3.844 49.102", "Si 3.850 3.842 50.396", "Si 1.924 5.768 50.394", "Co 0.000 1.918 51.686", "Si 1.924 1.919 52.980", "Si 0.000 3.843 52.980", "Si 5.775 1.919 47.795", "Si 3.850 3.849 47.800", "Co 1.925 7.693 49.102", "Si 3.850 7.694 50.396", "Si 1.924 1.919 50.393", "Co 0.000 5.768 51.686", "Si 1.924 5.768 52.980", "Si 0.000 7.693 52.980"], "doped": ["Si 1.599 5.771 7.832", "Si 1.946 7.696 9.117", "Si 3.868 3.846 10.478", "Si 3.834 5.771 11.839", "Si 5.760 1.922 13.201", "Si 5.764 3.847 14.564", "Si 7.690 7.697 15.927", "Si 7.692 1.923 17.290", "Si 1.598 1.921 7.832", "Si 1.947 3.846 9.117", "Si 3.868 7.696 10.478", "Si 3.834 1.922 11.839", "Si 5.760 5.772 13.202", "Si 5.765 7.697 14.564", "Si 7.690 3.847 15.927", "Si 7.692 5.772 17.289", "Si 5.449 5.771 7.832", "Si 5.796 7.695 9.117", "Si 0.019 3.846 10.478", "Si 7.684 5.771 11.840", "Si 1.910 1.922 13.201", "Si 1.915 3.847 14.564", "Si 3.840 7.697 15.927", "Si 3.843 1.923 17.290", "Si 5.449 1.921 7.832", "Si 5.797 3.846 9.117", "Si 0.018 7.696 10.478", "Si 7.684 1.922 11.839", "Si 1.910 5.772 13.202", "Si 1.915 7.697 14.564", "Si 3.840 3.847 15.927", "Si 3.843 5.772 17.289", "H 0.125 5.770 7.629", "H 2.165 5.771 6.459", "H 2.165 1.922 6.459", "H 0.125 1.922 7.630", "H 3.975 5.770 7.629", "H 6.015 5.771 6.459", "H 3.975 1.921 7.629", "H 6.015 1.921 6.459", "Si 1.919 5.773 18.652", "Si 1.921 7.697 20.015", "Si 3.847 3.849 21.378", "Si 3.849 5.773 22.744", "Si 5.775 1.924 24.100", "Si 5.778 3.845 25.467", "Si 7.703 7.703 26.832", "Si 7.706 1.925 28.204", "Si 1.934 5.773 29.540", "Si 1.939 7.680 30.918", "Si 3.857 3.858 32.290", "Si 1.919 1.923 18.653", "Si 1.921 3.849 20.015", "Si 3.847 7.697 21.378", "Si 3.849 1.923 22.739", "Si 5.775 5.774 24.107", "Si 5.778 7.702 25.467", "Si 7.704 3.844 26.830", "Si 7.705 5.773 28.184", "Si 1.934 1.924 29.572", "Si 1.935 3.865 30.919", "Si 3.865 7.686 32.285", "Si 5.768 5.773 18.651", "Si 5.770 7.697 20.015", "Si 7.696 3.849 21.378", "Si 7.698 5.773 22.742", "Si 1.924 1.924 24.100", "Si 1.927 3.846 25.465", "Si 3.852 7.704 26.828", "Si 3.854 1.925 28.199", "Si 5.778 5.773 29.539", "Si 5.782 7.686 30.911", "Si 7.706 3.866 32.274", "Si 5.768 1.923 18.653", "Si 5.770 3.849 20.015", "Si 7.696 7.697 21.377", "Si 7.699 1.924 22.738", "Si 1.924 5.774 24.106", "Si 1.926 7.702 25.466", "Si 3.852 3.844 26.827", "Si 3.855 5.774 28.179", "Si 5.778 1.927 29.566", "Si 5.778 3.865 30.918", "Si 7.707 7.687 32.269", "Si 3.860 5.775 33.684", "Si 5.803 1.918 34.942", "Si 5.781 3.787 36.381", "Si 7.679 0.850 37.659", "Si 3.853 1.920 33.623", "Si 5.792 5.781 35.066", "Si 5.731 0.053 36.404", "Si 7.735 3.094 37.596", "Si 7.709 5.780 33.666", "Si 1.920 1.928 34.968", "Si 2.000 3.827 36.375", "Si 3.858 0.817 37.685", "Si 7.718 1.924 33.595", "Si 1.929 5.797 35.053", "Si 1.964 0.060 36.416", "Si 3.916 3.194 37.665", "Y 7.672 5.802 37.811", "Si 7.760 3.769 40.028", "Si 5.716 5.902 39.998", "Co 3.851 1.929 41.366", "Si 5.765 1.916 42.643", "Si 3.844 3.866 42.627", "Co 1.912 7.674 43.859", "Co 5.775 0.087 38.715", "Si 7.719 0.075 40.066", "Si 5.753 1.892 40.101", "Co 3.867 5.743 41.246", "Si 5.787 5.773 42.565", "Si 3.850 7.668 42.604", "Co 1.912 3.869 43.881", "Co 1.939 3.843 38.675", "Si 3.822 3.802 40.019", "Si 1.987 5.803 39.927", "Co 7.672 1.950 41.357", "Si 1.912 1.925 42.613", "Si 7.687 3.888 42.615", "Co 5.774 7.673 43.892", "Co 1.910 0.097 38.699", "Si 3.818 0.022 40.028", "Si 1.928 1.952 40.064", "Co 7.679 5.753 41.167", "Si 1.908 5.767 42.525", "Si 7.686 7.668 42.596", "Co 5.771 3.868 43.897", "Si 3.838 -0.008 45.187", "Si 1.918 1.919 45.179", "Co 7.698 5.771 46.498", "Si 3.836 3.850 45.192", "Si 1.920 5.775 45.191", "Co 7.698 1.919 46.490", "Si 7.699 -0.007 45.193", "Si 5.771 1.917 45.193", "Co 3.843 5.772 46.499", "Si 7.698 3.848 45.194", "Si 5.771 5.774 45.205", "Co 3.841 1.920 46.487", "Si 1.921 5.772 47.795", "Si 7.698 7.696 47.804", "Co 5.771 3.843 49.095", "Si 7.697 3.843 50.396", "Si 5.774 5.769 50.401", "Co 3.849 1.918 51.686", "Si 5.774 1.919 52.980", "Si 3.850 3.843 52.980", "Si 1.920 1.918 47.792", "Si 7.698 3.845 47.801", "Co 5.772 7.695 49.100", "Si 7.698 7.693 50.394", "Si 5.773 1.920 50.401", "Co 3.849 5.768 51.686", "Si 5.774 5.768 52.980", "Si 3.850 7.693 52.980", "Si 5.772 5.771 47.796", "Si 3.846 7.697 47.801", "Co 1.922 3.843 49.098", "Si 3.847 3.843 50.395", "Si 1.924 5.769 50.402", "Co 0.000 1.918 51.686", "Si 1.924 1.919 52.980", "Si 0.000 3.843 52.980", "Si 5.771 1.916 47.791", "Si 3.844 3.846 47.800", "Co 1.923 7.696 49.101", "Si 3.848 7.694 50.394", "Si 1.924 1.920 50.402", "Co 0.000 5.768 51.686", "Si 1.924 5.768 52.980", "Si 0.000 7.693 52.980"]}, "notes_on_the_results": {"warnings": ["At the interface r²SCAN puts Y 0.19 eV lower as an interstitial, so the main values aren't those of its lowest site.", "Inside CoSi₂, r²SCAN puts Y 0.40 eV lower in place of Si, so the main value from there isn't counted from its lowest site.", "In r²SCAN the segregation energy from CoSi₂ changes by −0.28 eV at the lower density, so the main value isn't a lone dopant's."]}, "run_times": ["r²SCAN relaxation in our DFT code, 28 runs (172 to 344 atoms): 153 to 984 s each on 16 vCPUs (AMD EPYC).", "search of the dopant's sites with the learned potential PET-MAD (172 atoms): 552 s on 16 vCPUs (AMD EPYC).", "r²SCAN single point in our DFT code, 21 runs (2 to 344 atoms): 3 to 1,215 s each on 16 vCPUs (AMD EPYC).", "run in our DFT code that needed a larger machine, 3 runs (172 atoms): 446 to 465 s each on 32 vCPUs (AMD EPYC).", "HSE06 single point in our DFT code, 4 runs (172 to 173 atoms): 302 to 622 s each on 60 vCPUs (AMD EPYC, Intel Xeon).", "HSE06 single point in our DFT code, 4 runs (172 to 173 atoms): 307 to 356 s each on 32 vCPUs (AMD EPYC).", "HSE06 single point in our DFT code (2 atoms): 7 s on 16 vCPUs (AMD EPYC).", "HSE06 single point in our DFT code (3 atoms): 41 s on 16 vCPUs (AMD EPYC).", "r²SCAN band edges of a bulk crystal in our DFT code, 2 runs (2 atoms): 5 s each on 16 vCPUs (AMD EPYC).", "HSE06 band edges of a bulk crystal in our DFT code (2 atoms): 7 s on 16 vCPUs (AMD EPYC)."]}